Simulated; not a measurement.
{"formula": "PtCuAg2", "space_group": "P4mm", "property": "Bader charges", "method": {"name": "r²SCAN, with Bader's analysis of the density", "program": "our DFT code", "known_error": "In our tests on over 100 crystals, our DFT code's and VASP's mean charges of an element differed by 0.01 e in the median, and by about 0.3 e at most, in perchlorates, where our DFT code's match a calculation with all the electrons."}, "notes": ["Sites are numbered by element in the order of the structure's list, and are given only where an element's atoms differ by 0.05 e or more.", "A Bader charge is not an oxidation state: in a salt it's usually smaller, and in an alloy it also counts how the atoms share the space.", "Our own script averages the atoms' charges, and gives any maximum of the density on a bond between two like atoms of a non-metal or metalloid to those atoms.", "Electrons between the atoms, as in an electride, count as an atom's unless the density has a maximum there.", "The values leave out spin–orbit coupling."], "structure": {"cell": {"a": 2.843, "c": 7.551}, "sites": [["Pt", "1a", 0, 0, 0], ["Cu", "1b", 0.5, 0.5, 0.2158], ["Ag", "1a", 0, 0, 0.4524], ["Ag", "1b", 0.5, 0.5, 0.7306]], "relaxed_in": "r²SCAN", "starting_structure": "a calculated one from the Alexandria database"}, "values": {"mean_charges_e": {"Pt": -0.39, "Cu": 0.28, "Ag": 0.06}, "charges_of_unlike_sites_e": {"Ag1": -0.02, "Ag2": 0.13}, "mean_basin_volumes_Å3": {"Pt": 17.7, "Cu": 11.1, "Ag": 16.2}}, "ground_state": {"method": "r²SCAN", "program": "our DFT code", "energy_above_hull_meV_per_atom": 55, "magnetic_order": "none"}, "run_times": {"this_property": ["Our DFT code, r²SCAN single point with Bader charges (4 atoms, 3,468 k-points): 39 s on 4 vCPUs (AMD EPYC)."]}}